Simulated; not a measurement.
{"material": "amorphous Hf₆₉Y₁₇Si₉Al₅ oxide", "family": "amorphous high-κ oxides", "design": {"base": "Hf", "second": "Y", "second_percent": 17, "third": "Al", "third_percent": 5, "fourth": "Si", "fourth_percent": 9, "nitrogen": 0}, "nominal_atomic_percent": {"Al": 1.73, "Hf": 23.88, "O": 65.4, "Si": 3.11, "Y": 5.88}, "method": "One cell of this glass, which learned potentials quenched from the melt and DFT then relaxed. One cell's values scatter about the glass's. Springs kept the hot anions from pairing. So fast a quench leaves more disorder than a real glass has, and the composition may really crystallise or unmix. VASP then calculated the cells in r²SCAN+rVV10 at one k-point, without spin. A cell counts as relaxed if no force is over 0.15 eV/Å. A learned potential proposes how the ions follow a strain or a field, and directions in which it slides are pinned. That can leave one cell's modulus a fifth too high. The moduli are Voigt's averages, an upper bound. Neighbours are counted within 1.32 times the cation's usual distance to its three nearest anions, and their means are over the cations. The mean bond length averages each kind of bond's median. The formation energy is from the elements' crystals and molecules, whose runs had their own cutoff and k-meshes, with no correction. The electrons' responses are plain r²SCAN's. The spectrum is of independent electrons on a finer mesh, with the empty bands raised by HSE06's shift. Tauc's line is fitted where α is 30,000 to 200,000 per cm, and no gap is given where it ends well below the cells' lowest transitions. The index is at 633 nm, from ε∞ in a finite field, with that spectrum's dispersion.", "check_against_measurements": {"summary": "Against measurements on dense films and bulk glasses of oxides and oxynitrides, this method's mean error, and its root-mean-square error in a change, were: density 1% low and 5% (45 cases); Young's modulus 18% low and 21% (29 cases); index 1% high and 3% (34 cases); dielectric constant κ 3% low and 37% (76 cases); Tauc gap 13% low and 23% (31 cases, and 1 with no value). Over amorphous materials of all sorts, they were 1% high and 2% for 50 bond lengths, and 1% high and 13% for 53 coordination numbers. No formation energy or thermal conductivity was compared.", "properties": {"density": {"bar": "met", "least_change_taken_as_resolved": "12%"}, "Young's modulus": {"bar": "missed, with an error in a change of 21% (23% among films), against a bar of 11% and 64% for predicting no change", "least_change_taken_as_resolved": "26%"}, "refractive index": {"bar": "missed, with an error in a change of 4.1% among films, against a bar of 3.5% and 19% for predicting no change", "least_change_taken_as_resolved": "7%"}, "dielectric constant κ": {"bar": "missed, with an error in a change of 37% (45% among films), against a bar of 15% and 90% for predicting no change", "least_change_taken_as_resolved": "57%"}, "Tauc gap": {"bar": "missed, with an error in a change of 23%, against a bar of 9% and 39% for predicting no change", "least_change_taken_as_resolved": "26%"}, "mean bond length": {"bar": "missed, with an error in a change of 2.7% among films, against a bar of 2% and 22% for predicting no change", "least_change_taken_as_resolved": "4%"}, "mean coordination number": {"bar": "missed, with an error in a change of 13% (15% among films), against a bar of 10% and 69% for predicting no change", "least_change_taken_as_resolved": "17%"}}}, "atoms_in_the_cell": {"Al": 1, "Hf": 24, "O": 65, "Si": 4, "Y": 5}, "density_g_per_cm3": 7.794, "youngs_modulus_gpa": 132.373, "mean_coordination": 6.118, "mean_bond_length_angstrom": 2.103, "formation_energy_ev_per_atom": -3.649, "static_dielectric_constant": 16.216, "refractive_index": 1.989, "tauc_gap_ev": 5.587, "bulk_modulus_gpa": 105.102, "shear_modulus_gpa": 51.304, "electronic_dielectric_constant": 3.852, "hse06_gap_between_levels_at_gamma_ev": 5.382, "failures": [], "structure_from_the_learned_potential": {"cubic_cell_side_angstrom": 10.828, "positions_angstrom": {"Al": [[0.749, 5.364, 0.524]], "Hf": [[1.062, 5.37, 3.793], [2.66, 3.165, 1.168], [6.967, 8.034, 1.062], [5.638, 0.35, 8.658], [4.007, 3.015, 4.039], [4.622, 3.896, 9.319], [1.818, 7.533, 6.996], [6.594, 6.012, 3.415], [1.573, 10.484, 9.235], [5.723, 0.378, 1.716], [2.239, 8.239, 1.229], [4.462, 7.802, 9.011], [4.121, 8.489, 3.789], [0.893, 0.232, 1.939], [5.534, 5.814, 6.5], [9.892, 7.4, 1.988], [7.596, 3.266, 4.957], [6.704, 8.975, 6.19], [4.356, 6.017, 1.125], [0.697, 9.123, 4.384], [0.634, 2.793, 9.507], [6.333, 3.575, 1.406], [3.146, 1.753, 7.22], [7.802, 3.241, 8.583]], "O": [[3.793, 6.788, 7.287], [9.72, 0.385, 6.603], [2.392, 8.511, 8.666], [10.336, 9.295, 2.427], [2.457, 5.281, 0.787], [5.435, 7.457, 2.392], [8.472, 9.027, 7.543], [1.887, 10.003, 0.357], [7.473, 1.197, 8.959], [5.322, 0.266, 10.594], [7.063, 5.204, 5.242], [9.396, 2.771, 9.789], [10.549, 9.832, 8.791], [5.423, 9.291, 8.023], [6.086, 4.417, 7.815], [3.84, 7.84, 0.179], [7.402, 1.868, 1.297], [8.111, 9.196, 4.878], [6.423, 0.316, 6.497], [4.479, 3.965, 0.576], [2.499, 4.081, 3.142], [7.442, 9.964, 1.44], [0.44, 0.974, 10.447], [0.12, 3.793, 7.583], [4.882, 2.16, 8.123], [0.382, 4.982, 9.691], [0.158, 7.206, 3.852], [1.742, 5.639, 5.805], [2.068, 9.438, 2.909], [3.024, 3.964, 7.775], [1.225, 1.441, 7.939], [4.098, 4.565, 5.483], [6.488, 5.692, 1.147], [0.249, 8.965, 6.424], [3.368, 0.124, 8.326], [2.159, 2.953, 5.632], [4.797, 2.198, 2.291], [6.356, 7.904, 10.028], [2.998, 6.971, 2.684], [0.287, 0.236, 4.112], [2.203, 1.588, 2.307], [2.455, 8.373, 5.238], [4.547, 5.857, 9.716], [8.844, 5.214, 8.516], [4.514, 9.808, 2.344], [0.662, 3.435, 0.783], [6.647, 7.191, 7.35], [8.49, 3.01, 6.684], [10.659, 3.984, 4.309], [5.551, 7.253, 4.889], [5.836, 2.46, 4.993], [6.511, 3.529, 10.153], [2.716, 2.757, 9.993], [8.959, 2.019, 4.199], [9.899, 1.084, 1.809], [0.098, 6.621, 7.691], [8.066, 7.232, 2.755], [3.936, 1.183, 5.338], [0.657, 7.226, 0.612], [7.745, 4.146, 2.948], [8.79, 7.612, 0.253], [5.064, 9.759, 5.08], [5.108, 4.637, 3.006], [10.574, 5.388, 2.049], [6.447, 0.484, 3.727]], "Si": [[2.666, 4.391, 6.265], [5.548, 0.597, 5.13], [10.46, 5.193, 8.252], [9.891, 9.803, 7.289]], "Y": [[8.635, 10.747, 3.482], [8.19, 7.326, 8.908], [9.726, 3.21, 2.416], [8.856, 0.801, 10.663], [10.592, 2.179, 5.882]]}}, "structure_relaxed_by_dft": {"cubic_cell_side_angstrom": 10.797, "positions_angstrom": {"Al": [[0.744, 5.358, 0.513]], "Hf": [[1.069, 5.38, 3.763], [2.656, 3.152, 1.156], [6.932, 8.023, 1.076], [5.615, 0.342, 8.616], [3.967, 2.985, 4.016], [4.61, 3.877, 9.298], [1.816, 7.512, 6.975], [6.584, 5.994, 3.412], [1.573, 10.45, 9.209], [5.726, 0.389, 1.703], [2.237, 8.23, 1.231], [4.45, 7.767, 8.987], [4.109, 8.465, 3.782], [0.911, 0.246, 1.934], [5.506, 5.779, 6.485], [9.868, 7.392, 1.982], [7.57, 3.257, 4.941], [6.677, 8.925, 6.171], [4.337, 5.989, 1.129], [0.703, 9.113, 4.38], [0.628, 2.785, 9.479], [6.319, 3.57, 1.408], [3.121, 1.756, 7.205], [7.776, 3.211, 8.558]], "O": [[3.764, 6.747, 7.272], [9.653, 0.377, 6.566], [2.379, 8.5, 8.644], [10.345, 9.289, 2.412], [2.452, 5.259, 0.758], [5.408, 7.414, 2.398], [8.431, 8.982, 7.525], [1.915, 9.989, 0.361], [7.452, 1.182, 8.934], [5.302, 0.26, 10.557], [7.041, 5.187, 5.241], [9.373, 2.747, 9.764], [10.486, 9.84, 8.791], [5.397, 9.253, 7.984], [6.069, 4.378, 7.785], [3.824, 7.806, 0.176], [7.393, 1.865, 1.303], [8.093, 9.147, 4.856], [6.406, 0.309, 6.481], [4.467, 3.949, 0.577], [2.501, 4.099, 3.109], [7.451, 9.953, 1.426], [0.465, 0.975, 10.45], [0.133, 3.782, 7.548], [4.868, 2.155, 8.095], [0.369, 4.967, 9.658], [0.149, 7.205, 3.839], [1.731, 5.634, 5.767], [2.093, 9.426, 2.914], [3.008, 3.958, 7.755], [1.209, 1.418, 7.917], [4.082, 4.54, 5.462], [6.475, 5.685, 1.14], [0.252, 8.952, 6.424], [3.371, 0.125, 8.304], [2.141, 2.943, 5.607], [4.78, 2.187, 2.268], [6.328, 7.91, 10.009], [2.968, 6.939, 2.681], [0.298, 0.259, 4.115], [2.213, 1.606, 2.367], [2.455, 8.361, 5.23], [4.562, 5.833, 9.688], [8.807, 5.179, 8.494], [4.536, 9.75, 2.308], [0.661, 3.429, 0.775], [6.593, 7.158, 7.368], [8.468, 2.998, 6.662], [10.642, 3.973, 4.277], [5.536, 7.237, 4.893], [5.806, 2.447, 4.963], [6.498, 3.52, 10.135], [2.719, 2.726, 9.952], [8.93, 2.019, 4.176], [9.88, 1.077, 1.808], [0.087, 6.607, 7.657], [8.043, 7.216, 2.746], [3.915, 1.171, 5.328], [0.659, 7.214, 0.603], [7.719, 4.147, 2.942], [8.751, 7.601, 0.258], [5.045, 9.732, 5.059], [5.092, 4.625, 2.998], [10.536, 5.385, 2.03], [6.433, 0.478, 3.709]], "Si": [[2.645, 4.383, 6.243], [5.532, 0.6, 5.113], [10.423, 5.176, 8.214], [9.843, 9.778, 7.278]], "Y": [[8.619, 10.721, 3.473], [8.159, 7.288, 8.897], [9.692, 3.194, 2.393], [8.841, 0.766, 10.633], [10.559, 2.16, 5.842]]}}, "run_times": ["melt and quench on the learned potential PET-MAD-S 1.6 (with VASP's single points, to correct its pressure), 6 runs (99 to 101 atoms): 5,956 to 7,505 s each on 4 vCPUs (AMD EPYC).", "r²SCAN+rVV10 relaxation in VASP, 6 runs (99 to 101 atoms): 261 to 646 s each on 16 vCPUs (AMD EPYC, Intel Xeon).", "r²SCAN response to a field in VASP, 4 runs (99 to 101 atoms): 1,023 to 3,679 s each on 16 vCPUs (AMD EPYC, Intel Xeon).", "r²SCAN+rVV10 force constants in VASP, 4 runs (99 to 101 atoms): 654 to 1,252 s each on 16 vCPUs (AMD EPYC, Intel Xeon).", "r²SCAN+rVV10 elastic constants in VASP, 6 runs (99 to 101 atoms): 971 to 1,570 s each on 16 vCPUs (AMD EPYC, Intel Xeon).", "HSE06 levels in VASP, 4 runs (99 to 101 atoms): 232 to 386 s each on 16 vCPUs (AMD EPYC, Intel Xeon).", "r²SCAN optical spectrum in VASP, 4 runs (99 to 101 atoms): 630 to 951 s each on 16 vCPUs (AMD EPYC, Intel Xeon)."]}